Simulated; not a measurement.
{"formula": "PrTeCl", "space_group": "P4/nmm", "property": "surface energy and band edges", "of": {"face": "(1 0 1)", "termination": "Te, with Cl at 0.54 Å beneath it as cut"}, "method": {"name": "r²SCAN+rVV10 on a slab, with HSE06 for the band edges that are marked so", "program": "our DFT code", "known_error": "In our tests on ten faces, ionisation energies were on average 0.4 eV off in HSE06 and 0.8 in r²SCAN, and up to 1.1 and 1.7 too low (MgO), and seven faces' affinities 0.3 and 0.4 eV off on average, and up to 0.9 and 1.2; the surface energy is untested."}, "notes": ["The cut breaks 9.5 Pr–Te (3.33 Å) and 4.8 Pr–Cl (2.99 Å) bonds per nm², for the two new faces together.", "The band edges leave out the 4f levels of Pr, which may really lie in the gap and set the ionisation energy or the affinity.", "The slab is bare and stoichiometric. A learned potential (PET-OMat) chose its cut and starting positions, from which r²SCAN+rVV10 relaxed it, with its middle held. A reconstruction may have been missed.", "The remaining notes are on the crystal's structure and ground state.", "Pr is calculated as trivalent, with its 4f electrons held in the core, so their moment and levels are left out. Its PAW file is pslibrary's, regenerated with an added f projector that was set by agreement with VASP.", "With spin–orbit coupling a gap in r²SCAN+rVV10 is usually too narrow, so it needn't be nearer the real one than the gap without.", "The ground state's values with spin–orbit coupling are our DFT code's without it, plus the changes that VASP finds in r²SCAN, since our DFT code can't add it with our PAW files that hold 4f electrons in the core."], "caution": "The crystal's structure or ground state is in some doubt; see the notes after the results.", "values": {"surface_energy_J_per_m2": 0.72, "ionisation_energy_eV": 5.79, "electron_affinity_eV": 5.06, "ionisation_energy_hse06_eV": 5.98, "electron_affinity_hse06_eV": 4.97, "gap_at_face_eV": 0.73, "tensile_surface_stress_averaged_over_directions_N_per_m": 1.7, "outer_atoms_move_out_from_slab_middle_A": {"Te": 0.0}}, "structure": {"origin_choice": 2, "cell": {"a": 4.484, "c": 8.239}, "sites": [["Pr", "2c", 0.25, 0.25, 0.2397], ["Te", "2c", 0.25, 0.25, 0.6363], ["Cl", "2a", 0.75, 0.25, 0]], "relaxed_in": "r²SCAN+rVV10", "starting_structure": "a calculated one from the Materials Project", "slab": {"atoms": 36, "thickness_A": 23.6, "surface_cell": {"a": 4.48, "b": 9.38, "gamma": 90.0}}}, "ground_state": {"method": "r²SCAN+rVV10", "program": "our DFT code", "energy_above_hull_meV_per_atom": 0, "magnetic_order_without_4f_moments": "none"}, "notes_on_the_results": {"notes": ["The values leave out spin–orbit coupling, which takes the crystal's gap from 0.73 to 0.43 eV, and can move both band edges.", "The remaining notes are on the crystal's structure and ground state.", "The ground state's band edges weren't searched for again with spin–orbit coupling, so its gap with that may be too wide.", "At its size, the gap in r²SCAN+rVV10 is typically 20 to 40% too narrow, by our tests, and can be under half the real one."]}, "run_times": {"this_property": ["The learned potential PET-OMat, first guess at the structure, which DFT may not use (6 atoms): 9 s on 4 vCPUs (AMD EPYC).", "The learned potential PET-OMat, screening and relaxations of candidate slabs, 4 runs (at most 128 atoms): from 19 s (1 face) to 4.5 min (12 faces) on 16 vCPUs (AMD EPYC), summing to 6.1 min.", "Our DFT code, r²SCAN+rVV10 relaxation in a fixed cell, 8 runs (cell with vacuum): from 8 s (12 atoms, 25 k-points, 4 steps) to 45 s (42 atoms, 16 k-points, 6 steps) on 16 vCPUs, summing to 3.1 min.", "Our DFT code, r²SCAN+rVV10 single point, 9 runs: from 7 s (6 atoms, 245 k-points) to 31 s (24 atoms, 8 k-points, cell with vacuum) on 4 vCPUs, summing to 2.3 min.", "Our DFT code, r²SCAN+rVV10 single point, 6 runs (cell with vacuum): from 10 s (18 atoms, 49 k-points) to 32 s (42 atoms, 15 k-points) on 16 vCPUs, summing to 2.0 min.", "Our DFT code, r²SCAN+rVV10 single point with band energies, 4 runs (cell with vacuum): from 13 s (18 atoms, 49 k-points, bands at 23 k-points) to 47 s (42 atoms, 15 k-points, bands at 15 k-points) on 16 vCPUs (AMD EPYC), summing to 2.1 min.", "Our DFT code, r²SCAN+rVV10 single point with band energies, 2 runs (6 atoms, bands at 1 k-point): 9 s (108 k-points) and 9 s (128 k-points) on 4 vCPUs (Intel Xeon).", "Our DFT code, HSE06 single point, 5 runs: from 21 s (6 atoms, 108 k-points) to 28 min (30 atoms, 9 k-points, cell with vacuum) on 16 vCPUs, summing to 45 min.", "Together these used 16 vCPU-hours.", "These runs were for 4 cuts of its faces together."]}}